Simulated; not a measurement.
{"formula": "Ba2LaYS4", "space_group": "P2/m", "property": "plasma frequency and Fermi velocity", "method": {"name": "r²SCAN+rVV10", "program": "The DFT code and BoltzTraP2 26.3.1", "known_error": "In our tests on 28 metals, its plasma frequencies missed the measured ones by 13% in the median and were mostly too high, most of all in the magnets Fe and FeSn, at 1.7 and 2.6 times the measured."}, "notes": ["BoltzTraP2 interpolated the bands from 5244 irreducible k-points. The sums over the Fermi surface are at 300 K, without spin–orbit coupling. The plasma frequency is Drude's, unscreened. All electrons are taken to have one mean free path λ, which isn't calculated. Correlations that make electrons heavier are left out."], "values": {"plasma_frequency_eV": 4.07, "rms_fermi_velocity_1e5_m_per_s": 6.78, "resistivity_times_mean_free_path_1e-16_ohm_m2": 20.9, "lowest_plasma_frequency_eV": 3.98, "highest_plasma_frequency_eV": 4.21, "resistivity_times_mean_free_path_along_best_axis_1e-16_ohm_m2": 19.6, "resistivity_times_mean_free_path_along_worst_axis_1e-16_ohm_m2": 21.7}, "structure": {"cell": {"a": 7.261, "b": 4.179, "c": 7.508, "beta": 108.65}, "sites": [["Ba", "1a", 0, 0, 0], ["Ba", "1e", 0.5, 0.5, 0], ["La", "1f", 0, 0.5, 0.5], ["Y", "1g", 0.5, 0, 0.5], ["S", "2m", 0.2512, 0, 0.7204], ["S", "2n", 0.2718, 0.5, 0.285]], "relaxed_in": "r²SCAN+rVV10", "starting_structure": "a calculated one from the Alexandria database"}, "ground_state": {"method": "r²SCAN+rVV10", "program": "dft", "energy_above_hull_meV_per_atom": 29, "magnetic_order": "none"}, "notes_on_the_results": {"notes": ["The plasma frequency is 4.21 eV normal to the bc plane, 4.02 along c and 3.98 along b, with a root mean square of 4.07. On their own k-mesh, these sums have 0.37 states per eV and atom at the Fermi level.", "The resistivity times λ is 19.6 × 10⁻¹⁶ Ω m² at 2° from the normal to the bc plane, 21.6 at 2° from c and 21.7 along b, with a harmonic mean of 20.9."]}, "run_times": {"this_property": ["r²SCAN+rVV10 single point with band energies, 11 runs (8 atoms, 240 k-points): from 9 s (bands at 100 k-points) to 34 s (bands at 1,748 k-points) on 16 vCPUs (AMD EPYC), summing to 3.5 min.", "BoltzTraP2, band interpolation and Boltzmann transport, 4 runs (8 atoms, 4 bands): from 4 s (100 irreducible k-points) to 20 s (1,962 irreducible k-points) on 4 vCPUs (AMD EPYC), summing to 33 s.", "BoltzTraP2, band interpolation and Boltzmann transport (8 atoms, 4 bands, 5,244 irreducible k-points): 84 s on 32 vCPUs (AMD EPYC).", "Together these used 1.7 vCPU-hours."]}}